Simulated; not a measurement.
{"formula": "SrB2S3O13", "space_group": "Pnma", "property": "band gap", "method": {"name": "HSE06, without phonons or spin–orbit coupling, but for the values that name the coupling", "program": "dft"}, "notes": ["Coordinates of k are in the reciprocal axes of the conventional cell."], "values": {"band_gap_eV": 8.58, "gap_type": "indirect, but nearly direct", "valence_top_at": "zone-boundary point k = (0, 0.5, 0.5)", "conduction_bottom_at": "Γ", "least_direct_gap_eV": 8.6, "least_direct_gap_at": "Γ", "band_gap_with_spin_orbit_eV": 8.58}, "structure": {"cell": {"a": 16.657, "b": 12.152, "c": 4.402}, "sites": [["Sr", "4c", 0.2179, 0.25, 0.03], ["B", "8d", 0.0811, 0.6471, 0.5689], ["S", "4c", 0.05, 0.25, 0.6365], ["S", "8d", 0.1523, 0.5601, 0.0618], ["O", "4c", 0.0529, 0.25, 0.9611], ["O", "4c", 0.1299, 0.25, 0.5072], ["O", "4c", 0.3799, 0.25, 0.0403], ["O", "8d", 0.0045, 0.1498, 0.5187], ["O", "8d", 0.0794, 0.6012, 0.8857], ["O", "8d", 0.1233, 0.5601, 0.3902], ["O", "8d", 0.1703, 0.0519, 0.9867], ["O", "8d", 0.2182, 0.6368, 0.0248]], "relaxed_in": "r²SCAN", "starting_structure": "a calculated one from the Open Quantum Materials Database"}, "ground_state": {"method": "r²SCAN", "program": "dft", "energy_above_hull_meV_per_atom": 0, "band_gap_eV": 7.32, "magnetic_order": "none"}, "notes_on_the_results": {"notes": ["Spin–orbit coupling doesn't change the gap in r²SCAN on this structure, and so is taken not to change HSE06's."], "on_the_method": {"known_error": "In our tests on 19 crystals other than halides to which it gave over 6 eV, HSE06 missed the measured gap, mostly an edge of absorption, by 0.65 eV on average, and was usually too narrow."}}, "run_times": {"this_property": ["HSE06 single point with band energies (76 atoms, 10 k-points, bands at 6 k-points): 77 s on 32 vCPUs (Intel Xeon).", "r²SCAN+SOC single point with band energies (76 atoms, 12 k-points, with a search for the band edges over many further k-points): 1.9 min on 16 vCPUs (Intel Xeon).", "Together these used 72 vCPU-minutes.", "Of these, the runs added for a study of the band edges with spin–orbit coupling (methods run: r²SCAN+SOC) used 31 vCPU-minutes.", "A calculation may also rest on runs that weren't added for it."]}}